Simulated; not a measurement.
{"formula": "BaVO3", "space_group": "Pm-3m", "property": "surface energy and work function", "of": {"face": "(1 1 1)", "terminations": ["V, with BaO3 at 1.14 Å beneath it as cut", "BaO3, with V at 1.14 Å beneath it as cut"]}, "method": {"name": "r²SCAN on a slab", "program": "dft", "known_error": "In our r²SCAN tests on four faces of Fe and Ni, work functions were 0.25 to 1.0 eV too low, and Fe's mean surface energy matched measurement; other magnets' are untested."}, "notes": ["The slab was started in the crystal's magnetic order, and no other was tried at the face.", "The surface stress is rough: in our test on one face of a metal, it went from 0.8 to 1.9 N/m with the mesh and the thickness.", "The moments are sizes, for each element's outermost atoms, however deep those lie. Each is within a sphere whose radius is about 0.4 of its atom's shortest bond, so a change in that bond at the face changes the value by that alone.", "The cut breaks 22.4 Ba–O (2.78 Å) and 11.2 V–O (1.97 Å) bonds per nm², for the two new faces together.", "The slab's two sides differ, so its energy and stress are their means, and any pair of numbers is in the order of the terminations.", "In r²SCAN+U (U = 1 eV on V) the crystal is a metal. Here it's relaxed and cut without the U, since our slabs can't be started from the orbitals that it fills with one. The slab's d or f electrons may still have settled in other orbitals than the crystal's, which isn't checked directly.", "The slab's atoms weren't shaken in DFT, so any distortion that orders the orbitals at the face may have been missed. In our tests with a U on six faces whose ions have a choice of orbitals, shaking lowered two surface energies, by 12 and 23%.", "The slab is bare and stoichiometric. A learned potential (PET-OMat) chose its cut and starting positions, from which r²SCAN relaxed it, with its middle held. A reconstruction may have been missed, and no other thickness was tried.", "The remaining notes are on the crystal's structure and ground state.", "A real form can lie above another if it is made at high pressure or temperature. DFT can also misrank two forms, as r²SCAN puts rutile above anatase, and hcp Co above bcc.", "Without a U, r²SCAN can turn an insulating oxide or halide with moments into a metal.", "r²SCAN can give a metal moments that are too large, or that the real one lacks, and can choose the wrong order."], "caution": "Some of these results are doubtful; see the notes after them.", "values": {"mean_surface_energy_J_per_m2": 1.2, "work_function_eV": [2.71, 2.92], "mean_tensile_surface_stress_averaged_over_directions_N_per_m": -2.7, "outer_atoms_move_out_from_slab_middle_A": [{"V": -0.31}, {"Ba": 0.06, "O": -0.14}], "moment_within_spheres_of_topmost_atoms_μB": [{"V": 1.04}, {"V": 0.0}], "their_moment_within_spheres_in_the_crystal_μB": [{"V": 0.87}, {"V": 0.87}]}, "structure": {"cell": {"a": 3.935}, "sites": [["Ba", "1a", 0, 0, 0], ["V", "1b", 0.5, 0.5, 0.5], ["O", "3c", 0, 0.5, 0.5]], "relaxed_in": "r²SCAN", "starting_structure": "a calculated one from the Materials Project", "slab": {"atoms": 25, "thickness_A": 11.4, "surface_cell": {"a": 5.57, "b": 5.57, "gamma": 60.0}}}, "ground_state": {"method": "r²SCAN", "program": "dft", "energy_above_hull_meV_per_atom": 78, "magnetic_order": "ferromagnetic"}, "notes_on_the_results": {"notes": ["Relaxed in the learned potential, the crystal itself gains a little by distorting, which may have lowered this surface energy by up to 0.10 J/m².", "Another cut of this face, which the learned potential puts about as low or lower, wasn't calculated to the end or failed a check.", "The remaining notes are on the crystal's structure and ground state.", "Another structure of this formula, one built by analogy with a form of BaMnO₃, in space group R-3m, lies 20 meV per atom below the crystal.", "The V ions lie on a symmetry axis and, by a rough count from the net moment, may have their d level partly filled, and no run started from a Jahn–Teller distortion that alternates from ion to ion. So r²SCAN could have missed a gap that needs such a distortion, or an order of the orbitals or charges."]}, "run_times": {"this_property": ["The learned potential PET-OMat, first guess at the structure, which DFT may not use (5 atoms): 8 s on 4 vCPUs (AMD EPYC).", "The learned potential PET-OMat, screening and relaxations of candidate slabs, 4 runs (at most 96 atoms): from 29 s (1 face) to 2.2 min (7 faces) on 16 vCPUs (AMD EPYC), summing to 4.7 min.", "r²SCAN relaxation in a fixed cell, 5 runs (spin-polarised, cell with vacuum): from 72 s (15 atoms, 100 k-points, 6 steps) to 18 min (50 atoms, 28 k-points, 10 steps) on 16 vCPUs (AMD EPYC), summing to 32 min.", "r²SCAN single point, 8 runs (spin-polarised): from 30 s (15 atoms, 196 k-points, cell with vacuum) to 15 min (50 atoms, 60 k-points, cell with vacuum) on 16 vCPUs, summing to 27 min.", "r²SCAN single point, 2 runs (5 atoms, spin-polarised): 61 s (3,332 k-points) and 2.4 min (2,900 k-points) on 4 vCPUs (Intel Xeon).", "Together these used 17 vCPU-hours.", "These runs were for 5 cuts of its faces together."]}}